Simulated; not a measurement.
{"material": "amorphous Si₀.₇Al₀.₃O₁.₅₉N₀.₁₈ on 4H-SiC", "family": "amorphous insulators on GaN and silicon carbide", "design": {"channel": "4H-SiC", "host": "Si", "guest": "Al", "share": 0.3, "nitrogen": 0.1}, "what": "one periodic stack of amorphous Si₀.₇Al₀.₃O₁.₅₉N₀.₁₈ and 4H-SiC(0001), with two interfaces", "formula": "Al12C120H24N8O74Si148", "method": "Quenched from the melt with the learned potential PET-MAD, and partly relaxed in r²SCAN with the channel's inner planes held. The barriers use this stack's line-up, HSE06 edges for the channel, and dielectric-dependent PBE0 edges for the vibrating glass. The channel is two mirrored halves, whose backs are capped with hydrogen and face each other across a gap.", "check_against_measurements": {"summary": "Barriers for holes were compared with 18 photoemission values from three groups, mostly of simple oxides on GaN. A change of insulator within one group's values was 0.63 eV off, against 1.03 eV for predicting no change, but among the metal oxides alone it was hardly better than predicting no change. Barriers for electrons failed the same check (1.6 eV off, no better than no change), and oxynitrides, the interface's own dipole and the other properties are unchecked.", "properties": {"barrier for holes": {"bar": "missed, with an error in a change of 0.63 eV, where 0.5 was allowed and predicting no change gives 1.03", "least_change_taken_as_resolved": "0.65 eV"}}, "failed": {"barrier for electrons": "an error in a change of 1.63 eV, against a bar of 0.50 and 1.60 for predicting no change"}}, "known_limit": "Against 12 measured cases on GaN and SiC, ten of this method's conduction edges were within about 0.8 eV, as often high as low. MgO's was about 3 eV too low, and that of an oxide of Al and Ti 1.5 eV too high. So a change in the barrier for electrons between insulators was no better than predicting none.", "caveats": ["By our own rule, a cell is partly crystallised if its cations' strongest Bragg peak is over half a perfect crystal's. Glassy ones have 0.15 to 0.4 of it, and some lie between.", "The hybrid's gaps of these glasses can miss those of real films by about 2 eV either way. Silica's is 9.9 eV against a measured 8.9 (Afanas'ev and Stesmans, 2000), and MgO's barriers on GaN are 2.3 eV for holes and 0.1 for electrons, against a measured 1.2 and 2.8 (Supardan and colleagues, 2019)."], "against_photoemission": "This very pair wasn't compared. In the check's SiO₂ on 4H-SiC, the insulator's conduction edge over the channel's valence edge is 0.13 eV above one group's measured value, and the barrier for holes is 0.88 eV above one group's measured value. Nitrogen moves the valence edge, and this design may miss by another amount.", "quench_ps": 13.8, "partly_crystallised": false, "strongest_bragg_peak_of_the_cations": 0.287, "barriers_ev": {"electrons": 2.73, "holes": 2.22}, "r2scan_gap_at_one_k_point_ev": 0.186, "largest_force_left_ev_angstrom": 0.106, "structure_from_learned_potential": {"lattice_angstrom": [[9.228, 5.328, 0.0], [-9.228, 5.328, 0.0], [0.0, 0.0, 46.537]], "sites_fractional": [["Si", 0.0065, 0.508, 0.5917], ["Si", 0.1714, 0.8381, 0.5884], ["Si", 0.0067, 0.0059, 0.5884], ["Si", 0.1677, 0.3381, 0.5865], ["Si", 0.3338, 0.6718, 0.5865], ["Si", 0.3326, 0.1734, 0.5889], ["Si", 0.4984, 0.5062, 0.5884], ["Si", 0.6594, 0.832, 0.5876], ["Si", 0.4982, 0.0024, 0.5878], ["Si", 0.6682, 0.339, 0.5825], ["Si", 0.8346, 0.6854, 0.5915], ["Si", 0.8356, 0.1712, 0.5902], ["C", 0.1656, 0.6696, 0.5748], ["C", 0.3344, 0.0077, 0.5752], ["C", 0.1681, 0.1708, 0.5741], ["C", 0.3341, 0.5049, 0.5736], ["C", 0.5003, 0.8397, 0.5732], ["C", 0.501, 0.3387, 0.5756], ["C", 0.6666, 0.6688, 0.575], ["C", 0.8333, 0.0016, 0.577], ["C", 0.6677, 0.1706, 0.576], ["C", 0.836, 0.5098, 0.5795], ["C", 0.0034, 0.8371, 0.5755], ["C", 0.9992, 0.3389, 0.5762], ["Si", 0.1662, 0.6665, 0.5346], ["Si", 0.3328, 0.001, 0.5346], ["Si", 0.1666, 0.1666, 0.5342], ["Si", 0.3337, 0.5012, 0.534], ["Si", 0.5, 0.8342, 0.5338], ["Si", 0.4996, 0.3341, 0.5341], ["Si", 0.6667, 0.667, 0.5347], ["Si", 0.8334, 0.0004, 0.5353], ["Si", 0.6667, 0.1665, 0.5343], ["Si", 0.8346, 0.5028, 0.5352], ["Si", 0.0004, 0.8337, 0.5349], ["Si", 0.0001, 0.3347, 0.5351], ["C", 0.1667, 0.5, 0.5214], ["C", 0.3333, 0.8333, 0.5214], ["C", 0.1667, 1.0, 0.5214], ["C", 0.3333, 0.3333, 0.5214], ["C", 0.5, 0.6667, 0.5214], ["C", 0.5, 0.1667, 0.5214], ["C", 0.6667, 0.5, 0.5214], ["C", 0.8333, 0.8333, 0.5214], ["C", 0.6667, 1.0, 0.5214], ["C", 0.8333, 0.3333, 0.5214], ["C", 0.0, 0.6667, 0.5214], ["C", 0.0, 0.1667, 0.5214], ["Si", 0.1667, 0.5, 0.4807], ["Si", 0.3333, 0.8333, 0.4807], ["Si", 0.1667, 1.0, 0.4807], ["Si", 0.3333, 0.3333, 0.4807], ["Si", 0.5, 0.6667, 0.4807], ["Si", 0.5, 0.1667, 0.4807], ["Si", 0.6667, 0.5, 0.4807], ["Si", 0.8333, 0.8333, 0.4807], ["Si", 0.6667, 1.0, 0.4807], ["Si", 0.8333, 0.3333, 0.4807], ["Si", 0.0, 0.6667, 0.4807], ["Si", 0.0, 0.1667, 0.4807], ["C", 0.1667, 0.6667, 0.4671], ["C", 0.3333, 0.0, 0.4671], ["C", 0.1667, 0.1667, 0.4671], ["C", 0.3333, 0.5, 0.4671], ["C", 0.5, 0.8333, 0.4671], ["C", 0.5, 0.3333, 0.4671], ["C", 0.6667, 0.6667, 0.4671], ["C", 0.8333, 0.0, 0.4671], ["C", 0.6667, 0.1667, 0.4671], ["C", 0.8333, 0.5, 0.4671], ["C", 0.0, 0.8333, 0.4671], ["C", 0.0, 0.3333, 0.4671], ["Si", 0.1667, 0.6667, 0.4265], ["Si", 0.3333, 0.0, 0.4265], ["Si", 0.1667, 0.1667, 0.4265], ["Si", 0.3333, 0.5, 0.4265], ["Si", 0.5, 0.8333, 0.4265], ["Si", 0.5, 0.3333, 0.4265], ["Si", 0.6667, 0.6667, 0.4265], ["Si", 0.8333, 0.0, 0.4265], ["Si", 0.6667, 0.1667, 0.4265], ["Si", 0.8333, 0.5, 0.4265], ["Si", 0.0, 0.8333, 0.4265], ["Si", 0.0, 0.3333, 0.4265], ["C", 1.0, 0.5, 0.4131], ["C", 0.1667, 0.8333, 0.4131], ["C", 0.0, 0.0, 0.4131], ["C", 0.1667, 0.3333, 0.4131], ["C", 0.3333, 0.6667, 0.4131], ["C", 0.3333, 0.1667, 0.4131], ["C", 0.5, 0.5, 0.4131], ["C", 0.6667, 0.8333, 0.4131], ["C", 0.5, 1.0, 0.4131], ["C", 0.6667, 0.3333, 0.4131], ["C", 0.8333, 0.6667, 0.4131], ["C", 0.8333, 0.1667, 0.4131], ["Si", 1.0, 0.5, 0.3725], ["Si", 0.1667, 0.8333, 0.3725], ["Si", 0.0, 0.0, 0.3725], ["Si", 0.1667, 0.3333, 0.3725], ["Si", 0.3333, 0.6667, 0.3725], ["Si", 0.3333, 0.1667, 0.3725], ["Si", 0.5, 0.5, 0.3725], ["Si", 0.6667, 0.8333, 0.3725], ["Si", 0.5, 1.0, 0.3725], ["Si", 0.6667, 0.3333, 0.3725], ["Si", 0.8333, 0.6667, 0.3725], ["Si", 0.8333, 0.1667, 0.3725], ["C", 0.1667, 0.6667, 0.3589], ["C", 0.3333, 0.0, 0.3589], ["C", 0.1667, 0.1667, 0.3589], ["C", 0.3333, 0.5, 0.3589], ["C", 0.5, 0.8333, 0.3589], ["C", 0.5, 0.3333, 0.3589], ["C", 0.6667, 0.6667, 0.3589], ["C", 0.8333, 0.0, 0.3589], ["C", 0.6667, 0.1667, 0.3589], ["C", 0.8333, 0.5, 0.3589], ["C", 0.0, 0.8333, 0.3589], ["C", 0.0, 0.3333, 0.3589], ["H", 0.1667, 0.6667, 0.3359], ["H", 0.3333, 0.0, 0.3359], ["H", 0.1667, 0.1667, 0.3359], ["H", 0.3333, 0.5, 0.3359], ["H", 0.5, 0.8333, 0.3359], ["H", 0.5, 0.3333, 0.3359], ["H", 0.6667, 0.6667, 0.3359], ["H", 0.8333, 0.0, 0.3359], ["H", 0.6667, 0.1667, 0.3359], ["H", 0.8333, 0.5, 0.3359], ["H", 0.0, 0.8333, 0.3359], ["H", 0.0, 0.3333, 0.3359], ["Si", 0.0003, 0.5017, 0.0008], ["Si", 0.1672, 0.839, 0.0005], ["Si", 0.0035, 0.0036, 0.0004], ["Si", 0.1681, 0.3359, 0.0015], ["Si", 0.3331, 0.67, 0.9982], ["Si", 0.3359, 0.1706, 0.0009], ["Si", 0.5, 0.5028, 0.9971], ["Si", 0.6701, 0.8431, 0.9977], ["Si", 0.4988, 0.9972, 0.9981], ["Si", 0.6679, 0.3347, 0.9995], ["Si", 0.8349, 0.6703, 0.9975], ["Si", 0.8381, 0.1702, 0.0013], ["C", 0.1667, 0.6704, 0.0127], ["C", 0.3371, 0.0032, 0.0135], ["C", 0.1691, 0.1699, 0.0143], ["C", 0.3354, 0.5038, 0.0124], ["C", 0.5003, 0.8345, 0.0128], ["C", 0.5022, 0.3379, 0.0126], ["C", 0.6672, 0.6709, 0.0108], ["C", 0.8375, 0.0038, 0.0134], ["C", 0.6665, 0.1654, 0.0122], ["C", 0.8335, 0.5028, 0.0127], ["C", 0.9993, 0.8351, 0.0135], ["C", 0.0015, 0.3364, 0.015], ["Si", 0.1668, 0.6675, 0.0538], ["Si", 0.3344, 0.0003, 0.0541], ["Si", 0.1669, 0.1671, 0.0545], ["Si", 0.3345, 0.5012, 0.0535], ["Si", 0.5, 0.8334, 0.0534], ["Si", 0.5004, 0.3347, 0.0537], ["Si", 0.6664, 0.6675, 0.0527], ["Si", 0.834, 0.0003, 0.0541], ["Si", 0.6661, 0.1659, 0.0537], ["Si", 0.8333, 0.5008, 0.0537], ["Si", 0.9994, 0.8332, 0.054], ["Si", 0.0001, 0.3337, 0.0549], ["C", 0.1667, 0.5, 0.0675], ["C", 0.3333, 0.8333, 0.0675], ["C", 0.1667, 1.0, 0.0675], ["C", 0.3333, 0.3333, 0.0675], ["C", 0.5, 0.6667, 0.0675], ["C", 0.5, 0.1667, 0.0675], ["C", 0.6667, 0.5, 0.0675], ["C", 0.8333, 0.8333, 0.0675], ["C", 0.6667, 1.0, 0.0675], ["C", 0.8333, 0.3333, 0.0675], ["C", 0.0, 0.6667, 0.0675], ["C", 0.0, 0.1667, 0.0675], ["Si", 0.1667, 0.5, 0.1082], ["Si", 0.3333, 0.8333, 0.1082], ["Si", 0.1667, 1.0, 0.1082], ["Si", 0.3333, 0.3333, 0.1082], ["Si", 0.5, 0.6667, 0.1082], ["Si", 0.5, 0.1667, 0.1082], ["Si", 0.6667, 0.5, 0.1082], ["Si", 0.8333, 0.8333, 0.1082], ["Si", 0.6667, 1.0, 0.1082], ["Si", 0.8333, 0.3333, 0.1082], ["Si", 0.0, 0.6667, 0.1082], ["Si", 0.0, 0.1667, 0.1082], ["C", 0.1667, 0.6667, 0.1218], ["C", 0.3333, 0.0, 0.1218], ["C", 0.1667, 0.1667, 0.1218], ["C", 0.3333, 0.5, 0.1218], ["C", 0.5, 0.8333, 0.1218], ["C", 0.5, 0.3333, 0.1218], ["C", 0.6667, 0.6667, 0.1218], ["C", 0.8333, 0.0, 0.1218], ["C", 0.6667, 0.1667, 0.1218], ["C", 0.8333, 0.5, 0.1218], ["C", 0.0, 0.8333, 0.1218], ["C", 0.0, 0.3333, 0.1218], ["Si", 0.1667, 0.6667, 0.1623], ["Si", 0.3333, 0.0, 0.1623], ["Si", 0.1667, 0.1667, 0.1623], ["Si", 0.3333, 0.5, 0.1623], ["Si", 0.5, 0.8333, 0.1623], ["Si", 0.5, 0.3333, 0.1623], ["Si", 0.6667, 0.6667, 0.1623], ["Si", 0.8333, 0.0, 0.1623], ["Si", 0.6667, 0.1667, 0.1623], ["Si", 0.8333, 0.5, 0.1623], ["Si", 0.0, 0.8333, 0.1623], ["Si", 0.0, 0.3333, 0.1623], ["C", 1.0, 0.5, 0.1757], ["C", 0.1667, 0.8333, 0.1757], ["C", 0.0, 0.0, 0.1757], ["C", 0.1667, 0.3333, 0.1757], ["C", 0.3333, 0.6667, 0.1757], ["C", 0.3333, 0.1667, 0.1757], ["C", 0.5, 0.5, 0.1757], ["C", 0.6667, 0.8333, 0.1757], ["C", 0.5, 1.0, 0.1757], ["C", 0.6667, 0.3333, 0.1757], ["C", 0.8333, 0.6667, 0.1757], ["C", 0.8333, 0.1667, 0.1757], ["Si", 1.0, 0.5, 0.2164], ["Si", 0.1667, 0.8333, 0.2164], ["Si", 0.0, 0.0, 0.2164], ["Si", 0.1667, 0.3333, 0.2164], ["Si", 0.3333, 0.6667, 0.2164], ["Si", 0.3333, 0.1667, 0.2164], ["Si", 0.5, 0.5, 0.2164], ["Si", 0.6667, 0.8333, 0.2164], ["Si", 0.5, 1.0, 0.2164], ["Si", 0.6667, 0.3333, 0.2164], ["Si", 0.8333, 0.6667, 0.2164], ["Si", 0.8333, 0.1667, 0.2164], ["C", 0.1667, 0.6667, 0.23], ["C", 0.3333, 0.0, 0.23], ["C", 0.1667, 0.1667, 0.23], ["C", 0.3333, 0.5, 0.23], ["C", 0.5, 0.8333, 0.23], ["C", 0.5, 0.3333, 0.23], ["C", 0.6667, 0.6667, 0.23], ["C", 0.8333, 0.0, 0.23], ["C", 0.6667, 0.1667, 0.23], ["C", 0.8333, 0.5, 0.23], ["C", 0.0, 0.8333, 0.23], ["C", 0.0, 0.3333, 0.23], ["H", 0.1667, 0.6667, 0.253], ["H", 0.3333, 0.0, 0.253], ["H", 0.1667, 0.1667, 0.253], ["H", 0.3333, 0.5, 0.253], ["H", 0.5, 0.8333, 0.253], ["H", 0.5, 0.3333, 0.253], ["H", 0.6667, 0.6667, 0.253], ["H", 0.8333, 0.0, 0.253], ["H", 0.6667, 0.1667, 0.253], ["H", 0.8333, 0.5, 0.253], ["H", 0.0, 0.8333, 0.253], ["H", 0.0, 0.3333, 0.253], ["Al", 0.8273, 0.6411, 0.9262], ["Si", 0.0215, 0.1672, 0.8438], ["O", 0.4058, 0.3949, 0.7899], ["O", 0.9507, 0.8593, 0.6759], ["Al", 0.6638, 0.0091, 0.9404], ["Si", 0.1478, 0.3577, 0.6836], ["O", 0.2538, 0.5305, 0.8127], ["O", 0.0024, 0.783, 0.7272], ["O", 0.1752, 0.8695, 0.9655], ["Si", 0.3462, 0.1414, 0.7286], ["O", 0.4474, 0.3095, 0.7385], ["Si", 0.7808, 0.2465, 0.838], ["O", 0.6526, 0.8381, 0.7524], ["O", 0.6955, 0.1865, 0.9229], ["N", 0.096, 0.6582, 0.8372], ["O", 0.8681, 0.7052, 0.8415], ["O", 0.9704, 0.7604, 0.9043], ["O", 0.3251, 0.6765, 0.9636], ["Si", 0.3205, 0.3406, 0.6373], ["O", 0.7923, 0.2534, 0.8716], ["Al", 0.3728, 0.8129, 0.9384], ["O", 0.8889, 0.3556, 0.7766], ["O", 0.1846, 0.0145, 0.9187], ["O", 0.0586, 0.6964, 0.6736], ["O", 0.889, 0.6012, 0.7765], ["O", 0.9733, 0.5316, 0.7288], ["O", 0.6987, 0.7989, 0.8671], ["O", 0.4827, 0.9867, 0.6228], ["O", 0.438, 0.8811, 0.779], ["Si", 0.1755, 0.0158, 0.9529], ["O", 0.1808, 0.335, 0.6209], ["O", 0.4267, 0.1056, 0.7029], ["O", 0.0173, 0.5235, 0.6265], ["O", 0.6185, 0.0156, 0.7289], ["O", 0.6262, 0.114, 0.8258], ["Al", 0.1773, 0.3847, 0.8945], ["O", 0.5318, 0.3439, 0.9201], ["N", 0.0893, 0.2562, 0.775], ["O", 0.5263, 0.847, 0.9178], ["N", 0.8082, 0.4222, 0.8257], ["Si", 0.0081, 0.3388, 0.9541], ["O", 0.7276, 0.7902, 0.8101], ["O", 0.7079, 0.3068, 0.718], ["Si", 0.2902, 0.9075, 0.7777], ["O", 0.1922, 0.9098, 0.8685], ["O", 0.2105, 0.5221, 0.8701], ["Si", 0.0424, 0.5449, 0.6619], ["O", 0.3526, 0.83, 0.6706], ["O", 0.6848, 0.8834, 0.964], ["O", 0.6252, 0.7947, 0.6215], ["O", 0.9435, 0.9889, 0.8413], ["Si", 0.7998, 0.4297, 0.788], ["Al", 0.2367, 0.3578, 0.8016], ["Al", 0.4882, 0.8445, 0.7445], ["O", 0.8426, 0.6738, 0.963], ["O", 0.3392, 0.0349, 0.7553], ["Al", 0.6639, 0.8166, 0.9034], ["O", 0.1623, 0.7542, 0.7656], ["N", 0.4715, 0.5026, 0.6255], ["O", 0.3454, 0.4369, 0.9108], ["O", 0.7883, 0.0111, 0.9117], ["Si", 0.9544, 0.7332, 0.6938], ["O", 0.4891, 0.4935, 0.9619], ["O", 0.371, 0.7231, 0.7202], ["Si", 0.0073, 0.6668, 0.7497], ["O", 0.8275, 0.1793, 0.6243], ["O", 0.7882, 0.0868, 0.776], ["Si", 0.9022, 0.8881, 0.6453], ["O", 0.8129, 0.9669, 0.6542], ["O", 0.9033, 0.0657, 0.7272], ["O", 0.018, 0.3376, 0.9193], ["O", 0.8945, 0.4182, 0.6759], ["O", 0.8389, 0.7342, 0.6255], ["O", 0.9975, 0.2375, 0.6683], ["Si", 0.3437, 0.8406, 0.6366], ["Al", 0.8576, 0.192, 0.8991], ["O", 0.3403, 0.2086, 0.6235], ["Si", 0.2222, 0.841, 0.841], ["Al", 0.6035, 0.1371, 0.7029], ["Si", 0.1439, 0.8618, 0.9025], ["O", 0.3178, 0.1578, 0.9657], ["O", 0.1482, 0.3337, 0.9662], ["Si", 0.2298, 0.6021, 0.8404], ["O", 0.0254, 0.0045, 0.6231], ["N", 0.3471, 0.6896, 0.6229], ["Al", 0.6757, 0.7263, 0.7768], ["O", 0.1837, 0.2485, 0.8324], ["O", 0.9998, 0.478, 0.9656], ["Si", 0.9342, 0.2352, 0.7875], ["O", 0.6211, 0.5739, 0.7582], ["O", 0.4962, 0.9828, 0.9618], ["N", 0.2928, 0.9506, 0.8124], ["O", 0.2003, 0.8401, 0.6231], ["Si", 0.4836, 0.6632, 0.6376], ["O", 0.3582, 0.7917, 0.8415], ["O", 0.145, 0.3457, 0.717], ["Si", 0.9183, 0.5898, 0.8376], ["Si", 0.5197, 0.4042, 0.7669], ["Si", 0.7613, 0.018, 0.7447], ["Si", 0.8072, 0.8249, 0.8415], ["Si", 0.3422, 0.686, 0.6867], ["O", 0.0291, 0.0105, 0.9651], ["Si", 0.8361, 0.4508, 0.706], ["O", 0.8019, 0.5804, 0.6967], ["O", 0.6333, 0.3548, 0.7792], ["O", 0.6463, 0.6365, 0.9166], ["Si", 0.8329, 0.1282, 0.6579], ["O", 0.8052, 0.4724, 0.9176], ["O", 0.0292, 0.2169, 0.8777], ["Al", 0.4743, 0.9554, 0.817], ["O", 0.8592, 0.188, 0.9652], ["O", 0.2823, 0.3372, 0.6703], ["N", 0.1867, 0.5338, 0.6747], ["O", 0.1856, 0.1123, 0.7245], ["Al", 0.0893, 0.1927, 0.7382], ["O", 0.6971, 0.1166, 0.6743], ["O", 0.4783, 0.6745, 0.6719], ["N", 0.9194, 0.2259, 0.8243], ["Si", 0.6721, 0.3267, 0.9302], ["O", 0.665, 0.3291, 0.965], ["O", 0.2434, 0.7997, 0.9142], ["Si", 0.4941, 0.4731, 0.927]]}, "structure_after_r2scan": {"lattice_angstrom": [[9.228, 5.328, 0.0], [-9.228, 5.328, 0.0], [0.0, 0.0, 46.537]], "sites_fractional": [["Si", 0.0055, 0.5034, 0.592], ["Si", 0.1701, 0.8344, 0.589], ["Si", 0.0058, 0.0018, 0.5893], ["Si", 0.1667, 0.3344, 0.5872], ["Si", 0.3327, 0.6679, 0.587], ["Si", 0.332, 0.1696, 0.5891], ["Si", 0.4975, 0.5024, 0.5889], ["Si", 0.6588, 0.8284, 0.5882], ["Si", 0.4965, 0.9983, 0.5888], ["Si", 0.6675, 0.3359, 0.5832], ["Si", 0.8342, 0.6808, 0.5915], ["Si", 0.8347, 0.1664, 0.5911], ["C", 0.1647, 0.6663, 0.5751], ["C", 0.3336, 0.0043, 0.5756], ["C", 0.1667, 0.1674, 0.5745], ["C", 0.3329, 0.5013, 0.5739], ["C", 0.4998, 0.8367, 0.5737], ["C", 0.5006, 0.3357, 0.5756], ["C", 0.666, 0.6658, 0.5751], ["C", 0.8328, 0.9984, 0.5773], ["C", 0.667, 0.1672, 0.5767], ["C", 0.8359, 0.5068, 0.5794], ["C", 0.0031, 0.8344, 0.5758], ["C", 0.998, 0.3347, 0.5766], ["Si", 0.1661, 0.6659, 0.5349], ["Si", 0.3326, 0.0004, 0.535], ["Si", 0.1662, 0.1657, 0.5345], ["Si", 0.3334, 0.5008, 0.5342], ["Si", 0.4998, 0.8338, 0.5342], ["Si", 0.4996, 0.3337, 0.5342], ["Si", 0.6666, 0.6665, 0.5349], ["Si", 0.8334, 0.9996, 0.5357], ["Si", 0.6664, 0.1657, 0.5346], ["Si", 0.8344, 0.5021, 0.5352], ["Si", 0.0005, 0.8334, 0.5352], ["Si", 0.0, 0.3339, 0.5355], ["C", 0.1667, 0.5, 0.5214], ["C", 0.3333, 0.8333, 0.5214], ["C", 0.1667, 1.0, 0.5214], ["C", 0.3333, 0.3333, 0.5214], ["C", 0.5, 0.6667, 0.5214], ["C", 0.5, 0.1667, 0.5214], ["C", 0.6667, 0.5, 0.5214], ["C", 0.8333, 0.8333, 0.5214], ["C", 0.6667, 1.0, 0.5214], ["C", 0.8333, 0.3333, 0.5214], ["C", 0.0, 0.6667, 0.5214], ["C", 0.0, 0.1667, 0.5214], ["Si", 0.1667, 0.5, 0.4807], ["Si", 0.3333, 0.8333, 0.4807], ["Si", 0.1667, 1.0, 0.4807], ["Si", 0.3333, 0.3333, 0.4807], ["Si", 0.5, 0.6667, 0.4807], ["Si", 0.5, 0.1667, 0.4807], ["Si", 0.6667, 0.5, 0.4807], ["Si", 0.8333, 0.8333, 0.4807], ["Si", 0.6667, 1.0, 0.4807], ["Si", 0.8333, 0.3333, 0.4807], ["Si", 0.0, 0.6667, 0.4807], ["Si", 0.0, 0.1667, 0.4807], ["C", 0.1667, 0.6667, 0.4671], ["C", 0.3333, 0.0, 0.4671], ["C", 0.1667, 0.1667, 0.4671], ["C", 0.3333, 0.5, 0.4671], ["C", 0.5, 0.8333, 0.4671], ["C", 0.5, 0.3333, 0.4671], ["C", 0.6667, 0.6667, 0.4671], ["C", 0.8333, 0.0, 0.4671], ["C", 0.6667, 0.1667, 0.4671], ["C", 0.8333, 0.5, 0.4671], ["C", 0.0, 0.8333, 0.4671], ["C", 0.0, 0.3333, 0.4671], ["Si", 0.1667, 0.6667, 0.4265], ["Si", 0.3333, 0.0, 0.4265], ["Si", 0.1667, 0.1667, 0.4265], ["Si", 0.3333, 0.5, 0.4265], ["Si", 0.5, 0.8333, 0.4265], ["Si", 0.5, 0.3333, 0.4265], ["Si", 0.6667, 0.6667, 0.4265], ["Si", 0.8333, 0.0, 0.4265], ["Si", 0.6667, 0.1667, 0.4265], ["Si", 0.8333, 0.5, 0.4265], ["Si", 0.0, 0.8333, 0.4265], ["Si", 0.0, 0.3333, 0.4265], ["C", 1.0, 0.5, 0.4131], ["C", 0.1667, 0.8333, 0.4131], ["C", 0.0, 0.0, 0.4131], ["C", 0.1667, 0.3333, 0.4131], ["C", 0.3333, 0.6667, 0.4131], ["C", 0.3333, 0.1667, 0.4131], ["C", 0.5, 0.5, 0.4131], ["C", 0.6667, 0.8333, 0.4131], ["C", 0.5, 1.0, 0.4131], ["C", 0.6667, 0.3333, 0.4131], ["C", 0.8333, 0.6667, 0.4131], ["C", 0.8333, 0.1667, 0.4131], ["Si", 1.0, 0.5, 0.3725], ["Si", 0.1667, 0.8333, 0.3725], ["Si", 0.0, 0.0, 0.3725], ["Si", 0.1667, 0.3333, 0.3725], ["Si", 0.3333, 0.6667, 0.3725], ["Si", 0.3333, 0.1667, 0.3725], ["Si", 0.5, 0.5, 0.3725], ["Si", 0.6667, 0.8333, 0.3725], ["Si", 0.5, 1.0, 0.3725], ["Si", 0.6667, 0.3333, 0.3725], ["Si", 0.8333, 0.6667, 0.3725], ["Si", 0.8333, 0.1667, 0.3725], ["C", 0.1667, 0.6667, 0.3589], ["C", 0.3333, 0.0, 0.3589], ["C", 0.1667, 0.1667, 0.3589], ["C", 0.3333, 0.5, 0.3589], ["C", 0.5, 0.8333, 0.3589], ["C", 0.5, 0.3333, 0.3589], ["C", 0.6667, 0.6667, 0.3589], ["C", 0.8333, 0.0, 0.3589], ["C", 0.6667, 0.1667, 0.3589], ["C", 0.8333, 0.5, 0.3589], ["C", 0.0, 0.8333, 0.3589], ["C", 0.0, 0.3333, 0.3589], ["H", 0.1667, 0.6667, 0.3359], ["H", 0.3333, 0.0, 0.3359], ["H", 0.1667, 0.1667, 0.3359], ["H", 0.3333, 0.5, 0.3359], ["H", 0.5, 0.8333, 0.3359], ["H", 0.5, 0.3333, 0.3359], ["H", 0.6667, 0.6667, 0.3359], ["H", 0.8333, 0.0, 0.3359], ["H", 0.6667, 0.1667, 0.3359], ["H", 0.8333, 0.5, 0.3359], ["H", 0.0, 0.8333, 0.3359], ["H", 0.0, 0.3333, 0.3359], ["Si", 0.999, 0.4971, 0.0008], ["Si", 0.1652, 0.8341, 0.0011], ["Si", 0.002, 0.9991, 0.0006], ["Si", 0.1668, 0.3319, 0.0018], ["Si", 0.3319, 0.6649, 0.9992], ["Si", 0.3333, 0.1654, 0.0009], ["Si", 0.498, 0.4969, 0.9977], ["Si", 0.6682, 0.8379, 0.9986], ["Si", 0.4964, 0.9918, 0.9985], ["Si", 0.6663, 0.3293, 0.9999], ["Si", 0.8329, 0.6648, 0.9979], ["Si", 0.8364, 0.1659, 0.0018], ["C", 0.165, 0.666, 0.013], ["C", 0.3354, 0.9991, 0.0137], ["C", 0.1676, 0.1663, 0.0144], ["C", 0.3343, 0.4993, 0.0128], ["C", 0.4988, 0.8303, 0.0134], ["C", 0.5006, 0.3327, 0.0127], ["C", 0.6654, 0.6662, 0.011], ["C", 0.8363, 0.9998, 0.0137], ["C", 0.6648, 0.161, 0.0125], ["C", 0.8323, 0.4981, 0.0128], ["C", 0.9973, 0.8306, 0.0138], ["C", 0.0004, 0.3328, 0.0153], ["Si", 0.1662, 0.6667, 0.0538], ["Si", 0.3344, 0.9998, 0.054], ["Si", 0.1667, 0.1665, 0.0544], ["Si", 0.3342, 0.5004, 0.0536], ["Si", 0.4997, 0.8327, 0.0536], ["Si", 0.5, 0.3335, 0.0536], ["Si", 0.6661, 0.6665, 0.0528], ["Si", 0.834, 0.9997, 0.0541], ["Si", 0.6657, 0.1649, 0.0537], ["Si", 0.8332, 0.5, 0.0536], ["Si", 0.9988, 0.8324, 0.054], ["Si", 0.9999, 0.3332, 0.0549], ["C", 0.1667, 0.5, 0.0675], ["C", 0.3333, 0.8333, 0.0675], ["C", 0.1667, 1.0, 0.0675], ["C", 0.3333, 0.3333, 0.0675], ["C", 0.5, 0.6667, 0.0675], ["C", 0.5, 0.1667, 0.0675], ["C", 0.6667, 0.5, 0.0675], ["C", 0.8333, 0.8333, 0.0675], ["C", 0.6667, 1.0, 0.0675], ["C", 0.8333, 0.3333, 0.0675], ["C", 0.0, 0.6667, 0.0675], ["C", 0.0, 0.1667, 0.0675], ["Si", 0.1667, 0.5, 0.1082], ["Si", 0.3333, 0.8333, 0.1082], ["Si", 0.1667, 1.0, 0.1082], ["Si", 0.3333, 0.3333, 0.1082], ["Si", 0.5, 0.6667, 0.1082], ["Si", 0.5, 0.1667, 0.1082], ["Si", 0.6667, 0.5, 0.1082], ["Si", 0.8333, 0.8333, 0.1082], ["Si", 0.6667, 1.0, 0.1082], ["Si", 0.8333, 0.3333, 0.1082], ["Si", 0.0, 0.6667, 0.1082], ["Si", 0.0, 0.1667, 0.1082], ["C", 0.1667, 0.6667, 0.1218], ["C", 0.3333, 0.0, 0.1218], ["C", 0.1667, 0.1667, 0.1218], ["C", 0.3333, 0.5, 0.1218], ["C", 0.5, 0.8333, 0.1218], ["C", 0.5, 0.3333, 0.1218], ["C", 0.6667, 0.6667, 0.1218], ["C", 0.8333, 0.0, 0.1218], ["C", 0.6667, 0.1667, 0.1218], ["C", 0.8333, 0.5, 0.1218], ["C", 0.0, 0.8333, 0.1218], ["C", 0.0, 0.3333, 0.1218], ["Si", 0.1667, 0.6667, 0.1623], ["Si", 0.3333, 0.0, 0.1623], ["Si", 0.1667, 0.1667, 0.1623], ["Si", 0.3333, 0.5, 0.1623], ["Si", 0.5, 0.8333, 0.1623], ["Si", 0.5, 0.3333, 0.1623], ["Si", 0.6667, 0.6667, 0.1623], ["Si", 0.8333, 0.0, 0.1623], ["Si", 0.6667, 0.1667, 0.1623], ["Si", 0.8333, 0.5, 0.1623], ["Si", 0.0, 0.8333, 0.1623], ["Si", 0.0, 0.3333, 0.1623], ["C", 1.0, 0.5, 0.1757], ["C", 0.1667, 0.8333, 0.1757], ["C", 0.0, 0.0, 0.1757], ["C", 0.1667, 0.3333, 0.1757], ["C", 0.3333, 0.6667, 0.1757], ["C", 0.3333, 0.1667, 0.1757], ["C", 0.5, 0.5, 0.1757], ["C", 0.6667, 0.8333, 0.1757], ["C", 0.5, 1.0, 0.1757], ["C", 0.6667, 0.3333, 0.1757], ["C", 0.8333, 0.6667, 0.1757], ["C", 0.8333, 0.1667, 0.1757], ["Si", 1.0, 0.5, 0.2164], ["Si", 0.1667, 0.8333, 0.2164], ["Si", 0.0, 0.0, 0.2164], ["Si", 0.1667, 0.3333, 0.2164], ["Si", 0.3333, 0.6667, 0.2164], ["Si", 0.3333, 0.1667, 0.2164], ["Si", 0.5, 0.5, 0.2164], ["Si", 0.6667, 0.8333, 0.2164], ["Si", 0.5, 1.0, 0.2164], ["Si", 0.6667, 0.3333, 0.2164], ["Si", 0.8333, 0.6667, 0.2164], ["Si", 0.8333, 0.1667, 0.2164], ["C", 0.1667, 0.6667, 0.23], ["C", 0.3333, 0.0, 0.23], ["C", 0.1667, 0.1667, 0.23], ["C", 0.3333, 0.5, 0.23], ["C", 0.5, 0.8333, 0.23], ["C", 0.5, 0.3333, 0.23], ["C", 0.6667, 0.6667, 0.23], ["C", 0.8333, 0.0, 0.23], ["C", 0.6667, 0.1667, 0.23], ["C", 0.8333, 0.5, 0.23], ["C", 0.0, 0.8333, 0.23], ["C", 0.0, 0.3333, 0.23], ["H", 0.1667, 0.6667, 0.253], ["H", 0.3333, 0.0, 0.253], ["H", 0.1667, 0.1667, 0.253], ["H", 0.3333, 0.5, 0.253], ["H", 0.5, 0.8333, 0.253], ["H", 0.5, 0.3333, 0.253], ["H", 0.6667, 0.6667, 0.253], ["H", 0.8333, 0.0, 0.253], ["H", 0.6667, 0.1667, 0.253], ["H", 0.8333, 0.5, 0.253], ["H", 0.0, 0.8333, 0.253], ["H", 0.0, 0.3333, 0.253], ["Al", 0.8207, 0.6247, 0.927], ["Si", 0.0132, 0.1335, 0.8451], ["O", 0.398, 0.3566, 0.7925], ["O", 0.9477, 0.8396, 0.6767], ["Al", 0.6544, 0.9911, 0.9405], ["Si", 0.1444, 0.339, 0.6847], ["O", 0.2457, 0.4965, 0.8139], ["O", 0.9908, 0.7531, 0.7286], ["O", 0.1718, 0.8616, 0.966], ["Si", 0.3354, 0.1075, 0.7296], ["O", 0.4343, 0.2744, 0.7403], ["Si", 0.7712, 0.2123, 0.8386], ["O", 0.6431, 0.8052, 0.7529], ["O", 0.6901, 0.1693, 0.9239], ["N", 0.0848, 0.6246, 0.8386], ["O", 0.8546, 0.6695, 0.8432], ["O", 0.9628, 0.7459, 0.9054], ["O", 0.3235, 0.6666, 0.9647], ["Si", 0.3201, 0.3342, 0.6377], ["O", 0.7852, 0.2255, 0.8722], ["Al", 0.3663, 0.7988, 0.9392], ["O", 0.8764, 0.3152, 0.7774], ["O", 0.1798, 0.999, 0.9185], ["O", 0.0522, 0.6747, 0.6749], ["O", 0.879, 0.5646, 0.7774], ["O", 0.9613, 0.5008, 0.7289], ["O", 0.6878, 0.7705, 0.8681], ["O", 0.4781, 0.9796, 0.6238], ["O", 0.4277, 0.8467, 0.7798], ["Si", 0.1717, 0.0058, 0.9528], ["O", 0.1802, 0.3297, 0.6217], ["O", 0.4187, 0.0737, 0.7044], ["O", 0.0149, 0.5123, 0.6269], ["O", 0.6137, 0.9906, 0.7306], ["O", 0.6159, 0.0771, 0.8273], ["Al", 0.17, 0.358, 0.8952], ["O", 0.5264, 0.3261, 0.9212], ["N", 0.0823, 0.2219, 0.7761], ["O", 0.5179, 0.8276, 0.9185], ["N", 0.7994, 0.3874, 0.8261], ["Si", 0.0062, 0.3309, 0.9542], ["O", 0.719, 0.7584, 0.8111], ["O", 0.698, 0.283, 0.718], ["Si", 0.2784, 0.8718, 0.7783], ["O", 0.1839, 0.8813, 0.8688], ["O", 0.2035, 0.4949, 0.8711], ["Si", 0.0357, 0.5248, 0.6623], ["O", 0.3436, 0.8141, 0.6713], ["O", 0.6811, 0.8755, 0.9649], ["O", 0.6238, 0.7886, 0.6221], ["O", 0.9357, 0.9551, 0.8435], ["Si", 0.7898, 0.3924, 0.7885], ["Al", 0.2287, 0.3235, 0.8029], ["Al", 0.4814, 0.8178, 0.7451], ["O", 0.8383, 0.663, 0.9634], ["O", 0.3278, 0.9997, 0.7561], ["Al", 0.655, 0.7961, 0.904], ["O", 0.1506, 0.7183, 0.7663], ["N", 0.4703, 0.4966, 0.626], ["O", 0.3366, 0.4128, 0.9122], ["O", 0.7798, 0.9893, 0.9124], ["Si", 0.947, 0.7112, 0.6947], ["O", 0.484, 0.4797, 0.9627], ["O", 0.3619, 0.7018, 0.7206], ["Si", 0.9956, 0.6336, 0.7504], ["O", 0.8252, 0.1659, 0.6254], ["O", 0.7819, 0.0469, 0.7776], ["Si", 0.9034, 0.875, 0.6462], ["O", 0.8121, 0.9506, 0.6556], ["O", 0.8963, 0.0382, 0.7279], ["O", 0.0127, 0.3191, 0.9195], ["O", 0.8854, 0.3967, 0.6753], ["O", 0.8384, 0.7236, 0.6258], ["O", 0.9934, 0.2192, 0.6695], ["Si", 0.3393, 0.832, 0.6373], ["Al", 0.8544, 0.1698, 0.8998], ["O", 0.3404, 0.203, 0.6238], ["Si", 0.2105, 0.8079, 0.8417], ["Al", 0.5969, 0.1105, 0.7042], ["Si", 0.1359, 0.8434, 0.903], ["O", 0.3132, 0.1483, 0.9657], ["O", 0.1468, 0.3287, 0.9667], ["Si", 0.2203, 0.5706, 0.841], ["O", 0.0246, 0.9957, 0.624], ["N", 0.3453, 0.6832, 0.6236], ["Al", 0.665, 0.6937, 0.7779], ["O", 0.1751, 0.214, 0.8337], ["O", 0.9994, 0.4712, 0.9656], ["Si", 0.9261, 0.1985, 0.7886], ["O", 0.6095, 0.5387, 0.7605], ["O", 0.4902, 0.9704, 0.9622], ["N", 0.2817, 0.9153, 0.8129], ["O", 0.1967, 0.8328, 0.6238], ["Si", 0.4818, 0.6568, 0.6379], ["O", 0.3483, 0.7598, 0.8426], ["O", 0.1422, 0.3208, 0.718], ["Si", 0.9064, 0.5554, 0.8381], ["Si", 0.5094, 0.368, 0.7686], ["Si", 0.7544, 0.986, 0.7457], ["Si", 0.797, 0.7923, 0.8426], ["Si", 0.3346, 0.6695, 0.6869], ["O", 0.0272, 0.0033, 0.9653], ["Si", 0.8256, 0.4262, 0.7056], ["O", 0.7935, 0.5582, 0.697], ["O", 0.6228, 0.3167, 0.7799], ["O", 0.6383, 0.6183, 0.9179], ["Si", 0.8295, 0.1109, 0.6587], ["O", 0.8011, 0.4568, 0.9183], ["O", 0.0224, 0.1881, 0.8789], ["Al", 0.463, 0.9213, 0.8177], ["O", 0.8594, 0.1825, 0.9659], ["O", 0.2805, 0.3228, 0.6708], ["N", 0.1795, 0.514, 0.6759], ["O", 0.1754, 0.0794, 0.7253], ["Al", 0.083, 0.1647, 0.7387], ["O", 0.6924, 0.0938, 0.6755], ["O", 0.4741, 0.6638, 0.6722], ["N", 0.9112, 0.1914, 0.8255], ["Si", 0.6682, 0.3105, 0.9308], ["O", 0.6634, 0.3183, 0.9655], ["O", 0.2338, 0.7815, 0.9156], ["Si", 0.4876, 0.4544, 0.9281]]}, "definitions": "The barrier for holes is the channel's valence edge less the insulator's, and that for electrons is the insulator's conduction edge less the channel's. By our own rule, the glass's valence edge passes over one filled level for every 20 anions, which in oxides usually puts it 0.2 to 0.7 eV under the highest, and with nitrogen can put it further. Its conduction edge passes over up to as many empty levels that are spread over fewer than ten atoms.", "run_times": ["r²SCAN and HSE06 on the channel's crystal (8 atoms): 8 s on 16 vCPUs (Intel Xeon).", "melt, quench and vibrations of the glass with PET-MAD, 6 runs (119 atoms): 1,341 to 2,160 s each on 4 vCPUs (AMD EPYC, Intel Xeon).", "r²SCAN relaxation of the glass in the DFT code, 6 runs (119 atoms): 107 to 405 s each on 16 vCPUs (AMD EPYC, Intel Xeon).", "levels of the glass in the DFT code, once with HSE06 and twice with dielectric-dependent PBE0, 6 runs (119 atoms): 224 to 442 s each on 16 vCPUs (AMD EPYC, Intel Xeon).", "melt and quench of the insulator on the channel with PET-MAD, 10 runs (290 atoms): 840 to 3,202 s each on 16 vCPUs (AMD EPYC, Intel Xeon).", "r²SCAN relaxation of the stack in the DFT code, 10 runs (386 atoms): 138 to 416 s each on 16 vCPUs (AMD EPYC, Intel Xeon)."]}